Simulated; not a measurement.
{"formula": "SrHfGe2O7", "space_group": "C2", "property": "surface energy and band edges", "of": {"face": "(1 0 0)", "termination": "O, with O (out of GeO) at 0.67 Å, Ge (out of GeO) at 1.14 Å, O at 1.43 Å and SrHfO at 2.68 Å beneath it as cut"}, "method": {"name": "r²SCAN on a slab", "program": "dft"}, "notes": ["The cut isn't flat, but goes round some atoms.", "The cut breaks 9.3 Hf–O (2.05 to 2.14 Å) and 9.3 Sr–O (2.42 to 2.82 Å) bonds per nm², for the two new faces together.", "The slab is bare and stoichiometric. A learned potential (PET-OMat) chose its cut and starting positions, from which r²SCAN relaxed it.", "The values leave out spin–orbit coupling.", "The remaining notes are on the crystal's structure and ground state.", "The gap in r²SCAN is typically 20 to 30% too narrow, by our tests."], "caution": "Some of these results are doubtful; see the notes after them.", "structure": {"cell": {"a": 7.2, "b": 8.835, "c": 4.846, "beta": 100.15}, "sites": [["Sr", "2a", 0, 0, 0], ["Hf", "2a", 0, 0.5949, 0], ["Ge", "4c", 0.2165, 0.2713, 0.4275], ["O", "2b", 0, 0.1935, 0.5], ["O", "4c", 0.1224, 0.7771, 0.2628], ["O", "4c", 0.1758, 0.439, 0.235], ["O", "4c", 0.2169, 0.6284, 0.7846]], "relaxed_in": "r²SCAN", "starting_structure": "a calculated one from the Open Quantum Materials Database", "slab": {"atoms": 33, "thickness_A": 10.6, "surface_cell": {"a": 4.85, "b": 8.84, "gamma": 90.0}}}, "values": {"surface_energy_J_per_m2": null, "ionisation_energy_eV": null, "electron_affinity_eV": null}, "ground_state": {"method": "r²SCAN", "program": "dft", "energy_above_hull_meV_per_atom": 10, "magnetic_order": "none"}, "notes_on_the_results": {"notes": ["More than 3.5 Å below the face, neighbouring atoms move 0.5 Å against each other as the slab relaxes, so it may no longer be a piece of this crystal. So its figures are unreliable, and none is given as a value."], "on_the_method": {"known_error": "None applies, since it gives no value."}}, "run_times": {"this_property": ["The learned potential PET-OMat, first guess at the structure, which DFT may not use (11 atoms): 12 s on 4 vCPUs (AMD EPYC).", "The learned potential PET-OMat, screening and relaxations of candidate slabs, 5 runs (at most 128 atoms): from 2.1 min (1 face) to 17 min (12 faces) on 16 vCPUs (AMD EPYC), summing to 28 min.", "r²SCAN single point, 25 runs: from 14 s (33 atoms, 9 k-points, cell with vacuum) to 3.9 min (66 atoms, 70 k-points, cell with vacuum) on 16 vCPUs (AMD EPYC), summing to 31 min.", "r²SCAN single point, 7 runs: from 12 s (11 atoms, 90 k-points) to 33 s (22 atoms, 60 k-points) on 4 vCPUs (AMD EPYC), summing to 2.6 min.", "r²SCAN relaxation in a fixed cell, 7 runs (cell with vacuum): from 27 s (33 atoms, 9 k-points, 6 steps) to 66 s (55 atoms, 9 k-points, 8 steps) on 16 vCPUs (AMD EPYC), summing to 5.0 min.", "r²SCAN single point with band energies, 3 runs (55 atoms, cell with vacuum): from 65 s to 96 s (both of those: 20 k-points, bands at 29 k-points) on 16 vCPUs (AMD EPYC), summing to 3.8 min.", "r²SCAN single point with band energies, 2 runs (11 atoms, bands at 1 k-point): 10 s (36 k-points) and 12 s (54 k-points) on 4 vCPUs (AMD EPYC).", "HSE06 single point with band energies (11 atoms, 36 k-points, bands at 2 k-points): 12 s on 16 vCPUs (AMD EPYC).", "HSE06 single point, 3 runs (33 atoms, cell with vacuum): from 61 s (6 k-points) to 73 s (9 k-points) on 16 vCPUs (AMD EPYC), summing to 3.4 min.", "Together these used 19 vCPU-hours.", "These runs were for 8 cuts of its faces together."]}}